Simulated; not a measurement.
{"formula": "Al2Se2S", "space_group": "Imm2", "property": "relaxed structure and formation energy", "method": {"name": "r²SCAN+rVV10", "program": "dft", "known_error": "On compounds with a large volume per atom in our tests, it missed measured formation enthalpies by 0.06 eV per atom and volumes by 1.7% on average. Its competing phases and elements may have used any of our builds. Put on one zero, their energies agreed within 0.13 meV per atom in nine of ten, but about one magnetic run in fifty ended in another state."}, "notes": ["A learned potential took the relaxation's first steps, and DFT finished it. No distortion of lower symmetry was looked for, except any that an order of spins or orbitals brings, so the crystal may be unstable against one.", "The hull is built from a list of measured and predicted phases of these elements, in the same method. Most of those were relaxed by a learned potential and then loosely by DFT, which in a few left the potential's cell as it was.", "The formation energy is relative to fcc Al, trigonal Se and orthorhombic S₈.", "The gap in r²SCAN+rVV10 is typically 20 to 30% too narrow, by our tests."], "values": {"formation_energy_eV_per_atom": -1.065, "energy_above_hull_meV_per_atom": 19, "cohesive_energy_eV_per_atom": 4.26, "band_gap_eV": 2.61, "gap_is_direct": true, "least_direct_gap_eV": 2.61, "density_g_per_cm3": 3.4, "volume_Å3_per_atom": 23.8, "magnetic_order": "none", "dimensions_of_bonding": 3, "is_polar": true, "nearest_neighbours_Å": {"Al–S": 2.18, "Al–Se": 2.42}, "neighbours": {"Al": "1 S at 2.18 Å and 3 Se (1 at 2.42 and 2 at 2.43 Å) [AlSSe₃ tetrahedron, angles 103 to 113°]", "Se": "3 Al (1 at 2.42 and 2 at 2.43 Å)", "S": "2 Al at 2.18 Å (108° apart)"}, "shortest_distances_of_other_pairs_Å": {"Al–Al": 3.54}, "lowest_mixture_of_other_formulas": [{"formula": "Al2Se3", "space_group": "Pnma", "share_of_atoms": 0.667, "formation_energy_eV_per_atom": -0.996, "structure_is_by_analogy": true}, {"formula": "Al2S3", "space_group": "I4_1/amd", "share_of_atoms": 0.333, "formation_energy_eV_per_atom": -1.26, "structure_is_from": "the Materials Project"}], "energy_above_that_mixture_meV_per_atom": 19}, "structure": {"cell": {"a": 3.814, "b": 11.353, "c": 5.498}, "sites": [["Al", "4d", 0, 0.1558, 0], ["Se", "4d", 0, 0.3386, 0.2267], ["S", "2a", 0, 0, 0.2333]], "relaxed_in": "r²SCAN+rVV10", "before_relaxation": {"source": "a calculated one, made by putting other elements into a structure from the Materials Project or the Crystallography Open Database and relaxing it with the learned potential PET-OMat", "space_group": "Imm2", "cell": {"a": 3.875, "b": 11.544, "c": 5.603}, "sites": [["Al", "4d", 0, 0.1562, 0], ["Se", "4d", 0, 0.3365, 0.2305], ["S", "2a", 0, 0, 0.225]]}}, "notes_on_the_results": {"notes": ["Through its 3 Se and 1 S, Al shares corners with 7 Al (Al–S/Se–Al 103 to 110°).", "The Al₂Se₃ in the mixture lies 5 meV per atom below a measured form, which is in space group Cc (COD 2310488).", "Another structure of this formula, one from OQMD in space group I4_1md, lies 46 meV per atom above the crystal.", "No moments survive from a start with parallel spins.", "The band gap is direct, at the zone-boundary point k = (0, 1, 0). Here k is in the reciprocal axes of the conventional cell."]}, "run_times": {"relaxation_and_ground_state": ["The learned potential PET-MAD, first guess at the structure, which DFT may not use (5 atoms): 9 s on 4 vCPUs (Intel Xeon).", "r²SCAN+rVV10 single point, 2 runs (5 atoms): 8 s (64 k-points, spin-polarised) and 17 s (320 k-points) on 4 vCPUs (AMD EPYC).", "r²SCAN+rVV10 relaxation (5 atoms, 64 k-points, 6 steps): 10 s on 4 vCPUs (AMD EPYC).", "r²SCAN+rVV10 single point with band energies, 2 runs (5 atoms, 72 k-points): 12 s (bands at 4 k-points) and 17 s (bands at 96 k-points) on 4 vCPUs (AMD EPYC).", "Together these used 4.9 vCPU-minutes."]}}